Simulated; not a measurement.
{"formula": "CsCdTiCl6", "space_group": "C2", "property": "orbital make-up of the electronic states", "method": {"name": "r²SCAN+U+rVV10 (U = 1.4 eV on Ti), with Löwdin's projections of the states", "program": "our DFT code", "known_error": "In our tests on eleven compounds of Cr to Ni, VASP's U, which acts on other orbitals than our DFT code's, gave the d states 1 to 9 points more of the valence edge, in one made the lowest empty state another band's, and moved the d states' centre up by up to 0.4 eV and the anion's p down by up to 0.6 in the five where those were compared, while another choice of orbitals often changes a share by 10 to 60% of itself."}, "notes": ["Our DFT code projects the states on free atoms' orbitals, made orthogonal by Löwdin's method, and our own script averages over energy, so counts and shares are approximate.", "A shell's centre is the mean energy of the middle 80% of its filled states, over all its element's atoms, and its marks are the means around their 10% and 90% points. Its count includes its share of the bonds, so a formally empty shell has one too.", "In our tests against measurement (in arXiv:1505.05245 and arXiv:2007.11150), r²SCAN put the d states of Zn and Cd 1.6 to 3.2 eV too high.", "Energies are from the valence-band top, and states are counted down to −17 eV. A shell may have gaps between its marks, so its centre is a mean and needn't be a level. Weight in a distant band can pull a mark far out, and the centre too.", "The U lowers the filled states of the shell that it acts on and raises the empty ones, so these figures depend on its size.", "The shares of the highest filled and the lowest empty state are means over any states that are degenerate with them. Those within 0.3 eV can differ, since a flatter band nearby can outweigh that state.", "The rest of the states lies in shells that aren't named, such as most elements' outer s, or in no orbital, as between the atoms. Most metals' empty p shells aren't projected on, so their neighbours' counts and shares take in part of that weight.", "The empty d shell of Cs isn't projected on, so the other atoms' shares take in part of that weight.", "These states are calculated without spin–orbit coupling, which would split Cs 5p.", "The remaining notes are on the crystal's structure and ground state.", "In our tests on five chlorides and bromides, the gap in r²SCAN with a U was up to 1.5 eV too narrow.", "r²SCAN+U+rVV10 can choose the wrong magnetic order, or give one to a crystal that really has none.", "A U can give moments to a compound with one d electron that really has none, as it does the metal SrVO₃, and VO₂, whose ions really pair.", "With a U, an order of the d orbitals can distort a crystal far more than it really does."], "caution": "The crystal's structure or ground state is in some doubt; see the notes after the results.", "structure": {"cell": {"a": 6.637, "b": 11.388, "c": 7.641, "beta": 90.55}, "sites": [["Cs", "2a", 0, 0, 0], ["Cd", "2b", 0, 0.3288, 0.5], ["Ti", "2b", 0, 0.6671, 0.5], ["Cl", "4c", 0.1323, 0.5092, 0.684], ["Cl", "4c", 0.1704, 0.81, 0.6857], ["Cl", "4c", 0.2052, 0.1819, 0.6922]], "relaxed_in": "r²SCAN+U+rVV10 (U = 1.4 eV on Ti)", "starting_structure": "a calculated one from the Alexandria database"}, "values": {"filled_shells": {"Cs 5p": {"electrons_per_atom": 6.0, "centre_eV": -7.39, "lower_mark_eV": -7.5, "upper_mark_eV": -7.1}, "Cd 4d": {"electrons_per_atom": 10.0, "centre_eV": -7.81, "lower_mark_eV": -7.9, "upper_mark_eV": -7.2}, "Ti 3d": {"electrons_per_atom": 2.4, "centre_eV": -2.38, "lower_mark_eV": null, "upper_mark_eV": 0.0}, "Cl 3p": {"electrons_per_atom": 5.6, "centre_eV": -2.86, "lower_mark_eV": -4.3, "upper_mark_eV": -1.7}}, "shares_within_0.3_eV_of_the_valence_band_top_percent": {"Ti 3d": 77, "Cl 3p": 21, "the rest": 3}, "shares_within_0.3_eV_of_the_conduction_band_bottom_percent": {"Ti 3d": 86, "Cl 3p": 10, "the rest": 4}, "shares_of_the_highest_filled_state_percent": {"Ti 3d": 77, "Cl 3p": 21, "the rest": 2}, "shares_of_the_lowest_empty_state_percent": {"Ti 3d": 85, "Cl 3p": 10, "the rest": 5}}, "ground_state": {"method": "r²SCAN+U+rVV10", "program": "our DFT code", "energy_above_hull_meV_per_atom": 47, "magnetic_order": "antiferromagnetic", "kind_of_order_is_decided_in_this_method": false}, "notes_on_the_results": {"notes": ["Part of Ti 3d lies far down, among the s bands, which pull its lower mark down to −7.2 eV, so that isn't given as a value.", "The highest energy at which Cs 5p holds most of the states is −7.34 eV, and the next band begins 2.25 eV above that.", "The remaining notes are on the crystal's structure and ground state.", "The crystal's relaxation began in space group P312 with 9 atoms in the primitive cell, and didn't keep that symmetry.", "The magnetic order is undecided, since the lowest states are too close to rank with confidence.", "The gap depends on the order: in r²SCAN+U+rVV10 and on the same k-points, another state, with a net moment of 1.0 μB per formula unit, has a gap that is 0.12 eV narrower.", "The electrons with a U may settle in several states, and this is the lowest that a search found in this cell."]}, "run_times": {"this_property": ["Our DFT code, r²SCAN+U+rVV10 single point with density of states (18 atoms, 45 k-points, 360-point k-mesh for the density of states, spin-polarised): 4.6 min on 16 vCPUs (Intel Xeon)."]}}